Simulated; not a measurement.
{"series": "Loss of NMe3 from MBr3(NMe3) as a neutral molecule, in the gas", "what_changes": "the central atom, M", "about": "These values are gathered from the members' own records, and the series may have further members that aren't given here. A pair of members is compared in the methods that have both. The methods disagree on it if two put it in opposite orders, each by more than any stated margin, and it's otherwise too close to tell if one is within that margin. Signs are counted likewise. A percentage is null where the mean size is within the margin. Agreement between methods doesn't show that they're right.", "quantities": [{"quantity": "the reaction's enthalpy at 298 K, in kJ/mol", "methods_and_checks": ["Single points, in Gaussian bases, on PBE0-D3(BJ) structures, with shared vibrational and spin–orbit terms. CCSD(T) is in a triple-zeta basis, with MP2's correction to quadruple zeta. A member may never have been made. The check that follows covers only the members that are marked as within it. On 25 measured binding enthalpies of neutral ligands (mostly CO on transition metals, and amines and ethers on group 13), ωB97M-V is off by a mean of 13 kJ/mol (12%), and misses the marks that were set beforehand."], "members": [{"member": "BBr3(NMe3)", "note": "It's within the check.", "ωB97M-V": 139.6, "PBE0-D3(BJ)": 134.8, "r²SCAN-D4": 124.5, "ωB97M(2)": 144.9, "CCSD(T)": 148.0}, {"member": "AlBr3(NMe3)", "note": "It's within the check.", "ωB97M-V": 178.8, "PBE0-D3(BJ)": 175.5, "r²SCAN-D4": 171.2, "ωB97M(2)": 180.5, "CCSD(T)": 183.0}, {"member": "GaBr3(NMe3)", "note": "It's within the check.", "ωB97M-V": 152.7, "PBE0-D3(BJ)": 148.0, "r²SCAN-D4": 147.1, "ωB97M(2)": 157.9, "CCSD(T)": 161.9}, {"member": "InBr3(NMe3)", "note": "It's within the check.", "ωB97M-V": 143.0, "PBE0-D3(BJ)": 136.6, "r²SCAN-D4": 137.0, "ωB97M(2)": 147.2, "CCSD(T)": 150.0}], "agreement": {"margin": 4.0, "all methods": {"on_each_member's_sign": {"agree": 4, "disagree": 0}, "on_each_pair's_order": {"agree": 5, "disagree": 0, "too_close_to_tell": 1}}, "PBE0-D3(BJ) against ωB97M-V": {"on_each_member's_sign": {"agree": 4, "disagree": 0}, "on_each_pair's_order": {"agree": 5, "disagree": 0, "too_close_to_tell": 1}, "mean_difference": -4.8, "mean_absolute_difference_as_percent_of_the_mean_size": 3.1, "mean_absolute_difference_in_changes_between_members_as_percent_of_their_mean_size": 7.4}, "r²SCAN-D4 against ωB97M-V": {"on_each_member's_sign": {"agree": 4, "disagree": 0}, "on_each_pair's_order": {"agree": 5, "disagree": 0, "too_close_to_tell": 1}, "mean_difference": -8.58, "mean_absolute_difference_as_percent_of_the_mean_size": 5.6, "mean_absolute_difference_in_changes_between_members_as_percent_of_their_mean_size": 23.6}, "ωB97M(2) against ωB97M-V": {"on_each_member's_sign": {"agree": 4, "disagree": 0}, "on_each_pair's_order": {"agree": 5, "disagree": 0, "too_close_to_tell": 1}, "mean_difference": 4.1, "mean_absolute_difference_as_percent_of_the_mean_size": 2.7, "mean_absolute_difference_in_changes_between_members_as_percent_of_their_mean_size": 9.3}, "CCSD(T) against ωB97M-V": {"on_each_member's_sign": {"agree": 4, "disagree": 0}, "on_each_pair's_order": {"agree": 5, "disagree": 0, "too_close_to_tell": 1}, "mean_difference": 7.2, "mean_absolute_difference_as_percent_of_the_mean_size": 4.7, "mean_absolute_difference_in_changes_between_members_as_percent_of_their_mean_size": 12.9}}}, {"quantity": "the length of the bond that breaks, in Å", "methods_and_checks": ["Relaxed in PBE0-D3(BJ), in the DFT code. On 33 measured gas-phase bond lengths, PBE0-D3(BJ) is off by a mean of 0.009 Å (0.5%), and passes the marks that were set beforehand."], "members": [{"member": "BBr3(NMe3)", "PBE0-D3(BJ)": 1.637}, {"member": "AlBr3(NMe3)", "PBE0-D3(BJ)": 2.013}, {"member": "GaBr3(NMe3)", "PBE0-D3(BJ)": 2.073}, {"member": "InBr3(NMe3)", "PBE0-D3(BJ)": 2.292}]}]}